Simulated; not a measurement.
{"formula": "C20H31N8O11V3Zn2", "space_group": "P1", "property": "surface energy and band edges", "of": {"face": "(1 1 1)", "terminations": ["half a plane of H, with C at 0.91 Å, H (out of ZnOCHN) at 1.21 Å, C (out of CH) at 1.50 Å, N (out of OHN) at 1.67 Å, CN at 2.67 Å, H (out of VH4) at 2.93 Å, H at 3.09 Å, N at 3.31 Å, H (out of OH) at 3.39 Å, H at 3.50 Å, C2HN at 3.65 Å, H at 3.77 Å, H at 3.98 Å, C (out of OCH) at 4.09 Å, C at 4.32 Å, OCH (out of O2CH) at 4.43 Å, C2H at 4.77 Å, CH (out of CH2) at 5.05 Å and V at 5.19 Å beneath it as cut", "H (out of CH2), with O (out of O2CH) at 0.48 Å, OH (out of OCH) at 0.82 Å, O (out of OH) at 1.54 Å, VH3 (out of VH4) at 2.07 Å, O2C2H2 at 2.94 Å, ZnC at 3.11 Å, OH (out of OHN) at 3.27 Å, H (out of CH) at 3.39 Å, CH at 3.54 Å, ZnOCN (out of ZnOCHN) at 3.69 Å, CH2 at 3.88 Å, VO at 4.46 Å, CHN at 4.70 Å, half a plane of H at 4.94 Å and H at 5.08 Å beneath it as cut"]}, "method": {"name": "r²SCAN+rVV10 on a slab", "program": "dft"}, "notes": ["The cut isn't flat, but goes round some atoms.", "The slab's two sides differ, so its energy and stress are their means, and any pair of numbers is in the order of the terminations.", "The slab is bare and stoichiometric. A learned potential (PET-OMat) chose its cut and starting positions, from which r²SCAN+rVV10 relaxed it, with its middle held.", "The remaining notes are on the crystal's structure and ground state.", "The gap in r²SCAN+rVV10 is typically 20 to 30% too narrow, by our tests."], "caution": "Some of these results are doubtful; see the notes after them.", "values": {"mean_surface_energy_J_per_m2": null, "ionisation_energy_eV": null, "electron_affinity_eV": null}, "structure": {"cell": {"a": 8.271, "b": 9.644, "c": 9.69, "alpha": 67.17, "beta": 83.82, "gamma": 83.66}, "sites": [["Zn", "1a", 0.0072, 0.0034, -0.0042], ["Zn", "1a", 0.2169, 0.2084, 0.6722], ["V", "1a", 0.1379, 0.9358, 0.5697], ["V", "1a", 0.4255, 0.1043, 0.3488], ["V", "1a", 0.847, 0.1006, 0.3066], ["C", "1a", 0.0145, 0.4091, 0.4161], ["C", "1a", 0.0389, 0.5091, 0.5777], ["C", "1a", 0.1986, 0.6959, 0.0519], ["C", "1a", 0.2305, 0.8005, 0.2083], ["C", "1a", 0.2863, 0.5927, 0.1642], ["C", "1a", 0.3928, 0.5967, 0.3985], ["C", "1a", 0.455, 0.3088, 0.8088], ["C", "1a", 0.5444, 0.9228, 0.9279], ["C", "1a", 0.5514, 0.6402, 0.8043], ["C", "1a", 0.5871, 0.2397, 0.6374], ["C", "1a", 0.5693, 0.636, 0.3711], ["C", "1a", 0.5773, 0.8078, 0.7316], ["C", "1a", 0.6507, 0.9695, 0.9965], ["C", "1a", 0.6824, 0.373, 0.9178], ["C", "1a", 0.6656, 0.5755, 0.261], ["C", "1a", 0.6996, 0.2797, 0.7058], ["C", "1a", 0.7081, 0.5409, 0.8509], ["C", "1a", 0.7952, 0.8794, 0.8455], ["C", "1a", 0.8428, 0.6124, 0.2327], ["C", "1a", 0.9482, 0.6116, 0.4681], ["O", "1a", 0.0874, 0.1892, 0.8651], ["O", "1a", 0.1372, 0.3624, 0.0274], ["O", "1a", 0.0935, 0.7636, 0.6612], ["O", "1a", 0.1748, 0.0057, 0.6972], ["O", "1a", 0.3159, 0.9366, 0.4468], ["O", "1a", 0.3532, 0.2261, 0.4239], ["O", "1a", 0.3887, 0.1729, 0.1709], ["O", "1a", 0.641, 0.0595, 0.3718], ["O", "1a", 0.8574, 0.2817, 0.2157], ["O", "1a", 0.9173, 0.0127, 0.1919], ["O", "1a", 0.9699, 0.0422, 0.4632], ["N", "1a", 0.0801, 0.3838, 0.5432], ["N", "1a", 0.164, 0.8251, 0.0814], ["N", "1a", 0.3053, 0.6612, 0.2617], ["N", "1a", 0.4342, 0.2584, 0.7029], ["N", "1a", 0.6136, 0.3229, 0.8139], ["N", "1a", 0.638, 0.8665, 0.8327], ["N", "1a", 0.8073, 0.9423, 0.9435], ["N", "1a", 0.9329, 0.5459, 0.3674], ["H", "1a", 0.0229, 0.3334, 0.3576], ["H", "1a", 0.0354, 0.3426, 0.0907], ["H", "1a", 0.0788, 0.5188, 0.6755], ["H", "1a", 0.1066, 0.2533, 0.918], ["H", "1a", 0.1581, 0.6854, 0.9544], ["H", "1a", 0.2207, 0.2938, 0.0907], ["H", "1a", 0.2263, 0.8787, 0.2639], ["H", "1a", 0.3316, 0.4773, 0.1868], ["H", "1a", 0.3272, 0.6389, 0.4799], ["H", "1a", 0.3601, 0.3335, 0.8831], ["H", "1a", 0.3858, 0.4749, 0.4402], ["H", "1a", 0.4131, 0.928, 0.9345], ["H", "1a", 0.4622, 0.6196, 0.9008], ["H", "1a", 0.463, 0.8731, 0.6941], ["H", "1a", 0.4953, 0.6124, 0.7218], ["H", "1a", 0.5746, 0.7586, 0.3317], ["H", "1a", 0.6045, 0.1982, 0.5481], ["H", "1a", 0.599, 0.3442, 0.0185], ["H", "1a", 0.612, 0.6255, 0.1522], ["H", "1a", 0.625, 1.0224, 0.077], ["H", "1a", 0.6227, 0.5863, 0.4801], ["H", "1a", 0.6595, 0.4532, 0.3001], ["H", "1a", 0.6647, 0.8318, 0.6339], ["H", "1a", 0.7623, 0.5655, 0.9363], ["H", "1a", 0.7981, 0.3069, 0.9482], ["H", "1a", 0.7979, 0.5648, 0.7547], ["H", "1a", 0.8308, 0.2771, 0.6922], ["H", "1a", 0.8516, 0.7339, 0.1917], ["H", "1a", 0.8951, 0.8407, 0.7847], ["H", "1a", 0.9054, 0.5712, 0.1497], ["H", "1a", 0.8978, 0.7247, 0.4499]], "relaxed_in": "r²SCAN+rVV10", "starting_structure": "a measured one from the Crystallography Open Database", "slab": {"atoms": 225, "thickness_A": 18.4, "surface_cell": {"a": 10.7, "b": 11.99, "gamma": 63.8}}}, "ground_state": {"method": "r²SCAN+rVV10", "program": "dft", "energy_above_hull_meV_per_atom": 135, "magnetic_order": "none"}, "notes_on_the_results": {"notes": ["More than 3.5 Å below the face, neighbouring atoms move 2.8 Å against each other as the slab relaxes, so it may no longer be a piece of this crystal. So its figures are unreliable, and none is given as a value.", "The cut breaks 1.7 Zn–N (1.99 Å), 0.9 C–N (1.46 Å) and 0.9 V–O (1.79 Å) bonds per nm², besides 0.9 H···O (1.75 Å) hydrogen bonds, for the two new faces together.", "The remaining notes are on the crystal's structure and ground state.", "Its volume ends 6% smaller than in the measured structure from which it began."], "on_the_method": {"known_error": "None applies, since it gives no value."}}, "run_times": {"this_property": ["The learned potential PET-OMat, first guess at the structure, which DFT may not use (75 atoms): 74 s on 4 vCPUs (AMD EPYC).", "The learned potential PET-OMat, screening and relaxations of candidate slabs, 10 runs: from 6 s (at most 128 atoms) to 25 min (at most 200 atoms, 11 faces) on 16 vCPUs, summing to 66 min.", "r²SCAN+rVV10 single point, 23 runs: from 15 s (75 atoms, 16 k-points) to 11 min (225 atoms, 42 k-points, cell with vacuum) on 16 vCPUs, summing to 91 min.", "r²SCAN+rVV10 relaxation in a fixed cell, 6 runs (cell with vacuum): from 1.8 min (150 atoms, 4 k-points, 14 steps) to 32 min (225 atoms, 16 k-points, 36 steps) on 16 vCPUs (AMD EPYC), summing to 60 min.", "HSE06 single point with band energies (75 atoms, 12 k-points, bands at 1 k-point): 46 s on 32 vCPUs (AMD EPYC).", "r²SCAN+rVV10 single point with band energies, 3 runs: from 12 s (75 atoms, 12 k-points, bands at 1 k-point) to 7.8 min (225 atoms, 30 k-points, bands at 14 k-points, cell with vacuum) on 16 vCPUs (AMD EPYC), summing to 8.4 min.", "HSE06 single point (150 atoms, 9 k-points, cell with vacuum): 10 min on 16 vCPUs (AMD EPYC).", "Together these used 63 vCPU-hours.", "These runs were for 5 cuts of its faces together."]}}